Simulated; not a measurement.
{"formula": "C3H6N8O", "space_group": "P2_1/c", "property": "relaxed structure and formation energy", "method": {"name": "r²SCAN+rVV10", "program": "dft", "known_error": "On molecular and organic crystals with hydrogen in our tests, none with a Hubbard U, it put 14 formation energies 0.1 eV per atom below their measured enthalpies, and made volumes 5% too small, on average. Its competing phases and elements may have used any of our builds. Put on one zero, their energies agreed within 0.13 meV per atom in nine of ten, but about one magnetic run in fifty ended in another state."}, "notes": ["The hull is built from a list of measured and predicted phases of these elements, in the same method. Most of those were relaxed by a learned potential and then loosely by DFT, which in a few left the potential's cell as it was.", "The formation energy leaves out zero-point energy, which matters with so much hydrogen, and in our tests those of compounds rich in N–H bonds lay 0.06 to 0.19 eV per atom below their measured enthalpies.", "The cohesive energy is relative to free atoms, and not to free molecules.", "An organic compound can lie far above the hull and still keep, since its bonds change only over high barriers.", "The groups are judged by their atoms' distances, and leave out bonds to metals.", "A label such as C1 counts that element's sites, in the structure's order.", "The formation energy is relative to graphite, H₂ molecules, O₂ molecules and N₂ molecules.", "Our list of phases has no other structure of this formula, so none was compared.", "In a crystal of molecules, the gap in r²SCAN+rVV10 was typically 35 to 45% narrower than by G₀W₀ in our tests."], "values": {"formation_energy_eV_per_atom": -0.121, "energy_above_hull_meV_per_atom": 209, "cohesive_energy_eV_per_atom": 4.47, "band_gap_eV": 3.43, "gap_is_direct": true, "least_direct_gap_eV": 3.43, "density_g_per_cm3": 1.71, "volume_Å3_per_atom": 9.19, "magnetic_order": "none", "covalent_groups_of_non_metals_per_formula_unit": {"C3H2N7O": 1, "NH4": 1}, "dimensions_of_bonding": 0, "is_polar": false, "nearest_neighbours_Å": {"H–N": 1.02, "C–N": 1.29, "N–N": 1.31, "C–O": 1.36}, "neighbours": {"C1": "2 N at 1.34 Å and 1 C at 1.44 Å", "C2": "1 N at 1.29 Å, 1 O at 1.37 Å and 1 C at 1.44 Å", "C3": "2 N at 1.32 and 1.33 Å and 1 O at 1.36 Å", "H1, H2, H3, H4 and H6": "1 N at 1.03 to 1.05 Å, facing 1 N at 1.80 to 1.94 Å (N–H···N 166 to 178°)", "H5": "1 N at 1.02 Å, facing 1 N at 2.12 Å (N–H···N 136°)", "O": "2 C at 1.36 and 1.37 Å (103° apart)", "N1, N3, N6 and N8": "1 N at 1.33 to 1.39 Å and 1 C at 1.29 to 1.34 Å (N–N–C 105 to 107°)", "N2 and N5": "2 N at 1.31 to 1.33 Å (110° apart)", "N4": "2 H at 1.03 Å (116° apart) and 1 C at 1.33 Å", "N7": "4 H (1 at 1.02, 2 at 1.04 and 1 at 1.05 Å)"}, "lowest_mixture_of_other_formulas": [{"formula": "C3H6N6", "space_group": "P2_1/c", "share_of_atoms": 0.417, "formation_energy_eV_per_atom": -0.23}, {"formula": "NH4CH2O2N", "space_group": "Ibam", "share_of_atoms": 0.306, "formation_energy_eV_per_atom": -0.731, "structure_is_from": "the Materials Project"}, {"formula": "N2", "space_group": "P4_2/mnm", "share_of_atoms": 0.222, "formation_energy_eV_per_atom": -0.047, "structure_is_from": "the Materials Project"}, {"formula": "C", "share_of_atoms": 0.056}], "energy_above_that_mixture_meV_per_atom": 209}, "measured": ["The calculation began from the structure of COD 7713693 (doi:10.1039/D3DT02079G).", "Measured: volume 9.62 Å³/atom (116 K, diffraction)."], "structure": {"cell": {"a": 8.335, "b": 7.125, "c": 12.172, "beta": 113.71}, "sites": [["C", "4e", 0.0245, 0.0359, 0.137], ["C", "4e", 0.1228, 0.6592, 0.4162], ["C", "4e", 0.2584, 0.5818, 0.9735], ["H", "4e", 0.1733, 0.1868, 0.4488], ["H", "4e", 0.2988, 0.1843, 0.7402], ["H", "4e", 0.2924, 0.5549, 0.2304], ["H", "4e", 0.3999, 0.1528, 0.5051], ["H", "4e", 0.3901, 0.0476, 0.8629], ["H", "4e", 0.4858, 0.0621, 0.7651], ["O", "4e", 0.0936, 0.6524, 0.9185], ["N", "4e", 0.0132, 0.6516, 0.6334], ["N", "4e", 0.1778, 0.7101, 0.6893], ["N", "4e", 0.1905, 0.0928, 0.1935], ["N", "4e", 0.2792, 0.1013, 0.4935], ["N", "4e", 0.2834, 0.5648, 0.7254], ["N", "4e", 0.2877, 0.6177, 0.465], ["N", "4e", 0.3673, 0.0598, 0.7741], ["N", "4e", 0.3781, 0.715, 1.0028]], "relaxed_in": "r²SCAN+rVV10", "before_relaxation": {"source": "a measured one from the Crystallography Open Database", "space_group": "P2_1/c", "cell": {"a": 8.538, "b": 7.196, "c": 12.525, "beta": 115.84}, "sites": [["C", "4e", 0.0262, 0.0337, 0.1362], ["C", "4e", 0.1225, 0.6556, 0.416], ["C", "4e", 0.2606, 0.5885, 0.9728], ["H", "4e", 0.1929, 0.1657, 0.4548], ["H", "4e", 0.3084, 0.1575, 0.7408], ["H", "4e", 0.31, 0.5377, 0.239], ["H", "4e", 0.3763, 0.1439, 0.5012], ["H", "4e", 0.3871, 0.0576, 0.8476], ["H", "4e", 0.4652, 0.0619, 0.7694], ["O", "4e", 0.0951, 0.6565, 0.9191], ["N", "4e", 0.0148, 0.6515, 0.6334], ["N", "4e", 0.183, 0.708, 0.689], ["N", "4e", 0.1905, 0.0937, 0.1901], ["N", "4e", 0.2802, 0.0938, 0.4929], ["N", "4e", 0.2861, 0.5626, 0.7227], ["N", "4e", 0.2866, 0.6139, 0.462], ["N", "4e", 0.3676, 0.0598, 0.7742], ["N", "4e", 0.3778, 0.7186, 0.9997]]}}, "notes_on_the_results": {"notes": ["DFT reaches this structure both by itself and after a learned potential has taken the relaxation's first steps. No distortion of lower symmetry was looked for, except any that an order of spins or orbitals brings, so the crystal may be unstable against one.", "The strongest bonds, judged by their lengths, form separate C₃H₂ON₇ and NH₄ groups, and the shortest contact between those is H–N at 1.80 Å. Between atoms other than H it is N–N at 2.85 Å.", "No moments survive from a start with parallel spins.", "The band gap is direct, at Γ."]}, "run_times": {"relaxation_and_ground_state": ["The learned potential PET-MAD, first guess at the structure, which DFT may not use (72 atoms): 41 s on 4 vCPUs (AMD EPYC).", "r²SCAN+rVV10 single point, 2 runs (72 atoms, 18 k-points, spin-polarised): 15 to 35 s each on 16 vCPUs.", "r²SCAN+rVV10 relaxation, 5 runs (72 atoms): from 19 s (18 k-points, 2 steps) to 44 s (18 k-points, 13 steps) on 16 vCPUs (Intel Xeon), summing to 2.7 min.", "r²SCAN+rVV10 single point with band energies, 2 runs (72 atoms, 18 k-points): 11 s (bands at 5 k-points) and 44 s (bands at 45 k-points) on 16 vCPUs (Intel Xeon).", "Together these used 74 vCPU-minutes."]}}